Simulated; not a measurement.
{"series": "RuCl(CO)* → RuCl* + CO* on RuAl(100)", "what_changes": "the layer that covers the face", "about": "These values are gathered from the members' own records, and the series may have further members that aren't given here. A pair of members is compared in the methods that have both. The methods disagree on it if two put it in opposite orders, each by more than any stated margin, and it's otherwise too close to tell if one is within that margin. Signs are counted likewise. A percentage is null where the mean size is within the margin. Agreement between methods doesn't show that they're right.", "quantities": [{"quantity": "the top above the reactants, in eV", "methods_and_checks": ["Plane-wave PAW DFT. rev-vdW-DF2 made the structures and vibrations, from starts that learned potentials proposed, and r²SCAN+rVV10, optB88-vdW and RPBE are single points on those structures. optB88-vdW is close kin to rev-vdW-DF2, so their agreement shows little. RPBE has no dispersion, so it binds large fragments too weakly, to the slab and to each other. A star marks what is adsorbed. Energies are electronic, with no zero-point energy unless they say so. PET-MAD ran with D3 dispersion. A covered cell keeps its whole layer, and no barrier to getting through that is counted. Against 15 barriers of small molecules on Ru, Rh, Ir and NiAl, derived from measurements (three are those of functionals that match molecular beams, one of them RPBE), the mean absolute error was 0.41 eV (46% of the mean size) in rev-vdW-DF2, 0.50 (55%) in r²SCAN+rVV10, 0.35 (39%) in optB88-vdW and 0.16 (18%) in RPBE. On average rev-vdW-DF2 put the 7 from the gas 0.56 eV (77%) too low, the 5 splittings on the surface 0.29 eV (31%) too low and the 3 recombinations 0.28 eV (22%) too high. In rev-vdW-DF2, 29 differences between them of over 0.2 eV (0.87 on average) were 58% off, and 86% had the right sign. So rev-vdW-DF2 missed our pass mark (0.2 eV and 25%, with differences under 50% off and 85% right in sign). RPBE met it. Trends between faces are barely tested. No measured case had a halogen, a precursor or a large ligand, or was on Mo or a silicide. That check is of clean faces. Among spectators only two values were checked, water's binding among O on Ru and CO's barrier to burning among O on Rh (with 0.44 of a layer, against the measured 0.5), and the mean absolute error was 0.18 eV (20% of the mean size) in rev-vdW-DF2, 0.33 (37%) in r²SCAN+rVV10, 0.18 (21%) in optB88-vdW and 0.27 (30%) in RPBE. These are too few for a pass."], "members": [{"member": "none", "rev-vdW-DF2": 1.6, "r²SCAN+rVV10": 1.68, "optB88-vdW": 1.64, "RPBE": 1.66}, {"member": "C*, 6 in the cell, or 5.6 a nm²", "note": "Its own record lists doubts. ", "rev-vdW-DF2": 1.5, "r²SCAN+rVV10": 1.66, "optB88-vdW": 1.5, "RPBE": 1.54}, {"member": "I*, 6 in the cell, or 5.6 a nm²", "note": "Its own record lists doubts.", "rev-vdW-DF2": 1.73, "r²SCAN+rVV10": 1.88, "optB88-vdW": 1.83, "RPBE": 1.74}], "agreement": {"margin": 0.05, "all methods but RPBE": {"on_each_member's_sign": {"agree": 3, "disagree": 0}, "on_each_pair's_order": {"agree": 2, "disagree": 0, "too_close_to_tell": 1}}, "all methods": {"on_each_member's_sign": {"agree": 3, "disagree": 0}, "on_each_pair's_order": {"agree": 2, "disagree": 0, "too_close_to_tell": 1}}, "r²SCAN+rVV10 against rev-vdW-DF2": {"on_each_member's_sign": {"agree": 3, "disagree": 0}, "on_each_pair's_order": {"agree": 2, "disagree": 0, "too_close_to_tell": 1}, "mean_difference": 0.13, "mean_absolute_difference_as_percent_of_the_mean_size": 8.1, "mean_absolute_difference_in_changes_between_members_as_percent_of_their_mean_size": 34.8}, "optB88-vdW against rev-vdW-DF2": {"on_each_member's_sign": {"agree": 3, "disagree": 0}, "on_each_pair's_order": {"agree": 3, "disagree": 0}, "mean_difference": 0.0467, "mean_absolute_difference_as_percent_of_the_mean_size": 2.9, "mean_absolute_difference_in_changes_between_members_as_percent_of_their_mean_size": 43.5}, "RPBE against rev-vdW-DF2": {"on_each_member's_sign": {"agree": 3, "disagree": 0}, "on_each_pair's_order": {"agree": 3, "disagree": 0}, "mean_difference": 0.0367, "mean_absolute_difference_as_percent_of_the_mean_size": 2.3, "mean_absolute_difference_in_changes_between_members_as_percent_of_their_mean_size": 21.7}}}]}